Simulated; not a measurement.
{"formula": "Sr21In8Pb7", "space_group": "Fm-3m", "property": "surface energy and work function", "of": {"face": "(1 0 0)", "terminations": ["4 Sr, with 4 Sr at 0.53 Å and 4 In at 1.08 Å beneath it as cut", "Sr5Pb5, with 4 Sr at 2.25 Å beneath it as cut"]}, "method": {"name": "r²SCAN on a slab", "program": "dft", "known_error": "In our r²SCAN tests on four faces of Fe and Ni, work functions were 0.25 to 1.0 eV too low, and Fe's mean surface energy matched measurement; other magnets' are untested."}, "notes": ["The slab was started in the crystal's magnetic order, and no other was tried at the face.", "The surface stress is rough: in our test on one face of a metal, it went from 0.8 to 1.9 N/m with the mesh and the thickness.", "The cut breaks 13.0 Sr–Sr (3.90 to 4.41 Å), 11.0 Sr–Pb (3.51 to 3.93 Å) and 2.6 Sr–In (3.42 Å) bonds per nm², for the two new faces together.", "The slab's two sides differ, so its energy and stress are their means, and any pair of numbers is in the order of the terminations.", "The slab is bare and stoichiometric. A learned potential (PET-OMat) chose its cut and starting positions, from which r²SCAN relaxed it, with its middle held. A reconstruction may have been missed, and no other thickness was tried.", "The values leave out spin–orbit coupling."], "caution": "Some of these results are doubtful; see the notes after them.", "structure": {"cell": {"a": 17.562}, "sites": [["Sr", "4a", 0, 0, 0], ["Sr", "32f", 0.1282, 0.1282, 0.1282], ["Sr", "48i", 0.5, 0.1581, 0.1581], ["In", "32f", 0.3105, 0.3105, 0.3105], ["Pb", "4b", 0.5, 0.5, 0.5], ["Pb", "24e", 0.2124, 0, 0]], "relaxed_in": "r²SCAN", "starting_structure": "a calculated one from the Materials Project", "slab": {"atoms": 72, "thickness_A": 17.6, "surface_cell": {"a": 12.42, "b": 12.42, "gamma": 90.0}}}, "values": {"mean_surface_energy_J_per_m2": 0.59, "work_function_eV": [2.59, 3.02], "mean_tensile_surface_stress_averaged_over_directions_N_per_m": 0.0, "outer_atoms_move_out_from_slab_middle_A": [{"Sr": -0.14}, {"Sr": {"least": -0.06, "greatest": 0.17}, "Pb": {"least": -1.41, "greatest": -0.13}}]}, "ground_state": {"method": "r²SCAN", "program": "dft", "energy_above_hull_meV_per_atom": 6, "magnetic_order": "ferromagnetic"}, "notes_on_the_results": {"notes": ["Relaxing moves Pb atoms by up to 1.4 Å, so the values are of a face that has rearranged, and may no longer end as it was cut.", "Another cut of this face gives 0.66 J/m², as the mean of its two sides.", "Another cut of this face gives 0.66 J/m².", "The remaining notes are on the crystal's structure and ground state.", "DFT often gives a metal weak moments that the real one lacks, so this one's may not be real.", "The ground state's Fermi level lies less than 0.1 eV below a gap of about 0.7 eV, with 2 holes between them for every 36 atoms.", "The moments vanish in a run with spin–orbit coupling, so the magnetic order that is given may exist only without it."]}, "run_times": {"this_property": ["The learned potential PET-OMat, first guess at the structure, which DFT may not use (36 atoms): 10 s on 4 vCPUs (AMD EPYC).", "The learned potential PET-OMat, screening and relaxations of candidate slabs, 4 runs: from 52 s (at most 96 atoms, 1 face) to 2.0 min (at most 122 atoms, 3 faces) on 16 vCPUs, summing to 5.9 min.", "r²SCAN relaxation in a fixed cell, 6 runs (72 atoms, 9 k-points, spin-polarised, cell with vacuum): from 3.2 min (5 steps) to 23 min (7 steps) on 16 vCPUs, summing to 59 min.", "r²SCAN single point, 12 runs (spin-polarised): from 2.7 min (72 atoms, 25 k-points, cell with vacuum) to 15 min (36 atoms, 200 k-points) on 16 vCPUs, summing to 90 min.", "Together these used 41 vCPU-hours.", "These runs were for 6 cuts of its faces together."]}}